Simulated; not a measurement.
{"material": "ScIr on CdS(0001)", "family": "metallic compounds on III–V and II–VI semiconductors", "design": {"semiconductor": "CdS", "face": "(0001)", "contact": "ScIr"}, "name": "ScIr on CdS(0001)", "semiconductor": "CdS", "semiconductor_face": "(0001)", "contact": "ScIr", "contact_structure": "relaxed from COD 1537629", "contact_space_group": "Pm-3m", "spin": "none, so any magnetic order is left out", "terminating_element": null, "segregated_element": null, "method": "Periodic cells of alternating semiconductor and contact, each with two interfaces and its own orientation of the contact, which takes the strain. The learned potential PET-MAD chose each cell's endings and arrangement. Our DFT code then relaxed all but the semiconductor's middle in r²SCAN (PAW, 480 eV). A barrier joins r²SCAN's Fermi level to the bulk's HSE06 band edges through the electrostatic potential in that middle, with spin–orbit coupling in the valence edge. It is the named face's, and the interface energy is the mean of that face's and the opposite one's. The interface energy is against the bulk semiconductor and the strained contact, whose strain energy is the learned potential's, at the chemical potentials given, which are in the middle of any range that is left free, and against the pure element for any added atoms. That with no reservoir has each cell at the potentials that favour it least, of those that the two crystals allow. A relaxation has settled once its forces are under 0.12 eV/Å and the next step promises under 0.03 eV, or once they are under 0.35 eV/Å and two steps have gained under 0.03 eV.", "check_against_measurements": {"summary": "This method failed its comparison with measurements on such contacts. Against 47 published barriers of cleanly laid contacts on III–V crystals, nearly all pure metals and two on an antimony-covered face, it was 0.30 eV off (root mean square), and 0.19 eV too low on average. The difference between two contacts on one crystal was 0.22 eV off, which is worse than the 0.17 eV of predicting none, though the difference between two semiconductors under one metal did beat that. These compounds, the ordered alloys and interface energies are unchecked. So these values are this method's, and aren't known to be a real contact's.", "properties": {}}, "notes": ["on this polar face the barrier is rough, as the potential's slope in the semiconductor's middle is followed in a straight line to the face", "every interface is clean and at 0 K; the search lets the outer 3 to 4 Å of each crystal mix, which for a reactive metal can take up most or all of the contact, as that may be only 11 Å thick", "the search is short and can miss the lowest arrangement, and the barriers have no image lowering or band bending", "the k-mesh is shifted to leave out the zone's centre, so states at a band's very edge aren't sampled; a negative barrier means that the Fermi level lies in the band, and its size is rough", "VASP supplied the band edges' small steps from the k-mesh to the true extrema, and the spin–orbit shift", "the search could add or remove outer atoms, so the element that meets the contact needn't be the one that usually ends this face", "the comparison with measurements above has no II–VI crystal; in a separate one, electron barriers on ZnS, ZnTe and CdTe were nearly 0.4 eV too low"], "caution": "Some of these results are doubtful; see the notes after them.", "electron_barrier_eV": -0.29, "hole_barrier_eV": 2.45, "hse06_band_gap_eV": 2.16, "interface_energy_J_per_m2": -0.15, "interface_energy_with_no_reservoir_J_per_m2": 1.06, "values_are": "means over the cells", "cells_without_a_result": 0, "barrier_standard_error_eV": 0.14, "barrier_standard_error_is": "from the 0.14 eV by which such a contact's cells usually scatter", "chemical_potentials_against_the_elements_eV": {"Cd": -0.81, "S": -0.81, "Sc": -1.14, "Ir": -1.14}, "cells": [{"contact_face": "(210)", "contact_strains_percent": [0.6, -2.6], "area_angstrom2": 90.4, "formula": "Cd42Ir30S49Sc37", "electron_barrier_eV": -0.29, "hole_barrier_eV": 2.45, "interface_energy_J_per_m2": -0.15, "rough_electron_barrier_at_the_opposite_face_eV": 0.41, "depth_of_the_deepest_atom_whose_bonding_differs_from_the_bulks_angstrom": 4.1, "k_mesh": [4, 2, 1], "largest_force_eV_per_angstrom": 0.087, "relaxation_settled": true, "thickest_mixed_layer_angstrom": 0.4, "contact_atoms": 67, "contact_atoms_over_3.6_angstrom_from_the_semiconductors": 37, "structure_from_the_learned_potential": {"lattice_angstrom": [[0.0, 7.223, 0.0], [-12.511, 0.0, 0.0], [6.029, 2.864, 38.777]], "species": ["Sc", "Sc", "Sc", "Sc", "Ir", "Ir", "Ir", "Ir", "Sc", "Sc", "Sc", "Sc", "Ir", "Ir", "S", "Sc", "Sc", "Sc", "Sc", "S", "S", "Cd", "Cd", "S", "S", "S", "Cd", "Cd", "Cd", "Cd", "S", "S", "S", "S", "S", "S", "Cd", "Cd", "Cd", "Cd", "Cd", "Cd", "S", "S", "S", "S", "S", "S", "Cd", "Cd", "Cd", "Cd", "Cd", "Cd", "S", "S", "S", "S", "S", "S", "Cd", "Cd", "Cd", "Cd", "Cd", "Cd", "S", "S", "S", "S", "S", "S", "Cd", "Cd", "Cd", "Cd", "Cd", "Cd", "S", "S", "S", "S", "S", "S", "Cd", "Cd", "Cd", "Cd", "Cd", "Cd", "S", "S", "S", "S", "S", "S", "Cd", "Cd", "Cd", "Cd", "Cd", "Cd", "Sc", "S", "S", "S", "S", "S", "S", "S", "Sc", "Sc", "Sc", "Sc", "Ir", "Ir", "Ir", "Ir", "Sc", "Sc", "Sc", "Sc", "Ir", "Ir", "Ir", "Ir", "Sc", "Sc", "Sc", "Sc", "Ir", "Ir", "Ir", "Ir", "Sc", "Sc", "Sc", "Sc", "Ir", "Ir", "Ir", "Ir", "Sc", "Sc", "Sc", "Sc", "Ir", "Ir", "Ir", "Ir", "Sc", "Sc", "Sc", "Sc", "Ir", "Ir", "Ir", "Ir"], "cartesian_positions_angstrom": [[-4.515, 3.754, -17.556], [-10.784, 3.74, -17.548], [-1.505, 3.762, -17.525], [-7.733, 3.751, -17.513], [-2.999, 5.998, -16.808], [-12.389, 5.91, -16.719], [-6.095, 5.913, -16.699], [-9.246, 5.892, -16.721], [-7.62, 0.855, -16.048], [-10.855, 0.867, -16.059], [-1.415, 0.921, -16.002], [-4.554, 0.941, -15.974], [-6.138, 3.106, -15.585], [-12.362, 3.094, -15.595], [-2.836, 2.998, -14.754], [-4.543, 4.898, -14.55], [-1.273, 5.012, -14.484], [-10.762, 4.85, -14.452], [-7.586, 4.963, -14.359], [-9.234, 6.984, -14.381], [-2.969, 6.862, -14.341], [-6.322, 1.798, -13.302], [-12.177, 1.835, -13.327], [-9.153, 3.396, -13.186], [-5.933, 5.431, -12.449], [-12.29, 5.38, -12.447], [-11.003, 3.392, -11.253], [-12.163, 0.428, -11.054], [-6.059, 0.351, -10.885], [-6.11, 3.306, -11.008], [-8.246, 0.018, -9.166], [-2.11, 3.604, -9.113], [-4.242, 7.244, -9.031], [-10.435, 3.605, -8.861], [-12.5, 7.207, -8.676], [-6.247, 3.623, -8.604], [-2.183, 5.879, -8.1], [-10.273, 6.046, -8.069], [-8.369, 2.287, -8.05], [-0.158, 2.51, -8.023], [-4.01, 2.375, -8.049], [-6.269, 6.103, -7.984], [-10.426, 6.019, -5.5], [-12.511, 2.408, -5.5], [-6.256, 6.019, -5.5], [-8.341, 2.408, -5.5], [-2.085, 6.019, -5.5], [-4.17, 2.408, -5.5], [-8.341, 0.0, -4.666], [-10.426, 3.612, -4.666], [-4.17, 0.0, -4.666], [-6.256, 3.612, -4.666], [0.0, 0.0, -4.666], [-2.085, 3.612, -4.666], [-8.341, 0.0, -2.112], [-10.426, 3.612, -2.112], [-4.17, 0.0, -2.112], [-6.256, 3.612, -2.112], [0.0, 0.0, -2.112], [-2.085, 3.612, -2.112], [-10.426, 6.019, -1.277], [-12.511, 2.408, -1.277], [-6.256, 6.019, -1.277], [-8.341, 2.408, -1.277], [-2.085, 6.019, -1.277], [-4.17, 2.408, -1.277], [-10.426, 6.019, 1.277], [-12.511, 2.408, 1.277], [-6.256, 6.019, 1.277], [-8.341, 2.408, 1.277], [-2.085, 6.019, 1.277], [-4.17, 2.408, 1.277], [-8.341, 0.0, 2.112], [-10.426, 3.612, 2.112], [-4.17, 0.0, 2.112], [-6.256, 3.612, 2.112], [0.0, 0.0, 2.112], [-2.085, 3.612, 2.112], [-8.341, 0.0, 4.666], [-10.426, 3.612, 4.666], [-4.17, 0.0, 4.666], [-6.256, 3.612, 4.666], [0.0, 0.0, 4.666], [-2.085, 3.612, 4.666], [-10.426, 6.019, 5.5], [-12.511, 2.408, 5.5], [-6.256, 6.019, 5.5], [-8.341, 2.408, 5.5], [-2.085, 6.019, 5.5], [-4.17, 2.408, 5.5], [-8.242, 2.386, 8.015], [-0.051, 2.404, 8.029], [-2.138, 6.038, 8.056], [-4.109, 2.385, 8.05], [-6.179, 6.132, 8.104], [-10.49, 5.992, 8.287], [-10.4, 3.442, 8.655], [-6.141, 3.7, 8.727], [-0.153, 0.046, 8.865], [-2.078, 3.689, 8.953], [-8.273, 0.009, 8.909], [-4.106, 0.054, 9.116], [-10.801, 5.662, 11.136], [-9.36, 3.716, 11.13], [-12.57, 3.882, 11.134], [-3.234, 3.852, 11.252], [-6.341, 3.57, 11.243], [-8.908, 0.249, 11.398], [-12.516, 0.335, 11.505], [-3.542, 0.304, 11.615], [-1.652, 2.297, 12.358], [-11.012, 2.249, 12.408], [-4.717, 2.332, 12.538], [-7.91, 2.285, 12.583], [-9.563, 4.434, 13.467], [-12.567, 4.426, 13.468], [-6.345, 4.467, 13.508], [-3.148, 4.443, 13.555], [-1.648, 6.595, 13.662], [-7.962, 6.566, 13.754], [-4.757, 6.583, 13.804], [-11.094, 6.641, 14.052], [-6.349, 1.469, 14.652], [-0.127, 1.535, 14.682], [-3.166, 1.492, 14.707], [-9.503, 1.534, 14.723], [-11.054, 3.637, 15.52], [-7.903, 3.665, 15.503], [-1.648, 3.648, 15.52], [-4.777, 3.65, 15.512], [-6.353, 5.859, 16.116], [-9.484, 5.863, 16.13], [-0.109, 5.858, 16.131], [-3.204, 5.861, 16.127], [-7.904, 0.766, 16.848], [-11.058, 0.797, 16.904], [-1.657, 0.766, 16.853], [-4.781, 0.758, 16.85], [-6.343, 2.928, 17.667], [-9.47, 2.941, 17.67], [-0.104, 2.945, 17.701], [-3.222, 2.933, 17.698], [-7.907, 5.132, 18.33], [-11.042, 5.133, 18.335], [-1.665, 5.13, 18.348], [-4.784, 5.128, 18.324], [-6.353, 0.065, 19.065], [-9.472, 0.09, 19.051], [-0.099, 0.065, 19.078], [-3.22, 0.085, 19.053], [-7.904, 2.255, 19.826], [-11.045, 2.265, 19.843], [-1.65, 2.24, 19.85], [-4.788, 2.242, 19.838], [-6.366, 4.42, 20.531], [-9.477, 4.421, 20.527], [-0.079, 4.422, 20.549], [-3.218, 4.405, 20.58]]}, "structure_relaxed_in_r2scan": {"lattice_angstrom": [[0.0, 7.223, 0.0], [-12.511, 0.0, 0.0], [6.021, 2.812, 38.741]], "species": ["Sc", "Sc", "Sc", "Sc", "Ir", "Ir", "Ir", "Ir", "Sc", "Sc", "Sc", "Sc", "Ir", "Ir", "S", "Sc", "Sc", "Sc", "Sc", "S", "S", "Cd", "Cd", "S", "S", "S", "Cd", "Cd", "Cd", "Cd", "S", "S", "S", "S", "S", "S", "Cd", "Cd", "Cd", "Cd", "Cd", "Cd", "S", "S", "S", "S", "S", "S", "Cd", "Cd", "Cd", "Cd", "Cd", "Cd", "S", "S", "S", "S", "S", "S", "Cd", "Cd", "Cd", "Cd", "Cd", "Cd", "S", "S", "S", "S", "S", "S", "Cd", "Cd", "Cd", "Cd", "Cd", "Cd", "S", "S", "S", "S", "S", "S", "Cd", "Cd", "Cd", "Cd", "Cd", "Cd", "S", "S", "S", "S", "S", "S", "Cd", "Cd", "Cd", "Cd", "Cd", "Cd", "Sc", "S", "S", "S", "S", "S", "S", "S", "Sc", "Sc", "Sc", "Sc", "Ir", "Ir", "Ir", "Ir", "Sc", "Sc", "Sc", "Sc", "Ir", "Ir", "Ir", "Ir", "Sc", "Sc", "Sc", "Sc", "Ir", "Ir", "Ir", "Ir", "Sc", "Sc", "Sc", "Sc", "Ir", "Ir", "Ir", "Ir", "Sc", "Sc", "Sc", "Sc", "Ir", "Ir", "Ir", "Ir", "Sc", "Sc", "Sc", "Sc", "Ir", "Ir", "Ir", "Ir"], "cartesian_positions_angstrom": [[-4.524, 3.761, -17.577], [-10.788, 3.762, -17.577], [-1.483, 3.77, -17.544], [-7.725, 3.769, -17.546], [-2.991, 5.939, -16.795], [-12.387, 5.922, -16.725], [-6.093, 5.918, -16.715], [-9.241, 5.88, -16.731], [-7.624, 0.844, -16.095], [-10.857, 0.859, -16.081], [-1.4, 0.91, -15.999], [-4.561, 0.928, -15.978], [-6.165, 3.112, -15.599], [-12.332, 3.103, -15.612], [-2.858, 2.933, -14.713], [-4.541, 4.846, -14.589], [-1.253, 4.97, -14.504], [-10.74, 4.845, -14.493], [-7.582, 4.986, -14.402], [-9.227, 6.994, -14.405], [-2.972, 6.811, -14.404], [-6.439, 1.785, -13.346], [-12.121, 1.854, -13.341], [-9.123, 3.432, -13.119], [-5.906, 5.439, -12.427], [-12.287, 5.389, -12.427], [-11.0, 3.415, -11.26], [-12.119, 0.424, -11.072], [-5.972, 0.377, -10.937], [-6.182, 3.315, -11.057], [-8.26, 0.008, -9.15], [-2.11, 3.595, -9.105], [-4.244, 7.246, -9.004], [-10.439, 3.608, -8.835], [-12.504, 7.215, -8.667], [-6.26, 3.621, -8.618], [-2.169, 5.886, -8.123], [-10.285, 6.056, -8.077], [-8.373, 2.28, -8.06], [-0.142, 2.501, -8.035], [-4.033, 2.39, -8.057], [-6.287, 6.096, -8.0], [-10.426, 6.019, -5.5], [-12.511, 2.408, -5.5], [-6.256, 6.019, -5.5], [-8.341, 2.408, -5.5], [-2.085, 6.019, -5.5], [-4.17, 2.408, -5.5], [-8.341, 0.0, -4.666], [-10.426, 3.612, -4.666], [-4.17, 0.0, -4.666], [-6.256, 3.612, -4.666], [0.0, 0.0, -4.666], [-2.085, 3.612, -4.666], [-8.341, 0.0, -2.112], [-10.426, 3.612, -2.112], [-4.17, 0.0, -2.112], [-6.256, 3.612, -2.112], [0.0, 0.0, -2.112], [-2.085, 3.612, -2.112], [-10.426, 6.019, -1.277], [-12.511, 2.408, -1.277], [-6.256, 6.019, -1.277], [-8.341, 2.408, -1.277], [-2.085, 6.019, -1.277], [-4.17, 2.408, -1.277], [-10.426, 6.019, 1.277], [-12.511, 2.408, 1.277], [-6.256, 6.019, 1.277], [-8.341, 2.408, 1.277], [-2.085, 6.019, 1.277], [-4.17, 2.408, 1.277], [-8.341, 0.0, 2.112], [-10.426, 3.612, 2.112], [-4.17, 0.0, 2.112], [-6.256, 3.612, 2.112], [0.0, 0.0, 2.112], [-2.085, 3.612, 2.112], [-8.341, 0.0, 4.666], [-10.426, 3.612, 4.666], [-4.17, 0.0, 4.666], [-6.256, 3.612, 4.666], [0.0, 0.0, 4.666], [-2.085, 3.612, 4.666], [-10.426, 6.019, 5.5], [-12.511, 2.408, 5.5], [-6.256, 6.019, 5.5], [-8.341, 2.408, 5.5], [-2.085, 6.019, 5.5], [-4.17, 2.408, 5.5], [-8.227, 2.395, 7.995], [-0.035, 2.413, 8.017], [-2.124, 6.051, 8.039], [-4.083, 2.4, 8.04], [-6.165, 6.141, 8.084], [-10.47, 6.002, 8.228], [-10.384, 3.465, 8.681], [-6.125, 3.703, 8.747], [-0.127, 0.049, 8.895], [-2.05, 3.712, 9.01], [-8.264, 0.014, 8.936], [-4.089, 0.067, 9.145], [-10.803, 5.69, 11.212], [-9.355, 3.724, 11.13], [-12.572, 3.895, 11.131], [-3.258, 3.867, 11.27], [-6.344, 3.604, 11.246], [-8.916, 0.264, 11.386], [-12.529, 0.35, 11.498], [-3.507, 0.318, 11.645], [-1.657, 2.299, 12.356], [-11.02, 2.265, 12.396], [-4.736, 2.343, 12.545], [-7.9, 2.291, 12.583], [-9.57, 4.476, 13.456], [-12.581, 4.471, 13.467], [-6.35, 4.499, 13.507], [-3.17, 4.483, 13.559], [-1.631, 6.589, 13.677], [-7.976, 6.56, 13.767], [-4.773, 6.58, 13.822], [-11.11, 6.636, 14.102], [-6.35, 1.471, 14.652], [-0.136, 1.532, 14.656], [-3.176, 1.488, 14.68], [-9.503, 1.52, 14.683], [-11.059, 3.639, 15.483], [-7.907, 3.671, 15.479], [-1.653, 3.652, 15.488], [-4.793, 3.662, 15.493], [-6.362, 5.853, 16.125], [-9.488, 5.849, 16.152], [-0.118, 5.839, 16.162], [-3.212, 5.846, 16.142], [-7.912, 0.77, 16.828], [-11.061, 0.798, 16.898], [-1.661, 0.765, 16.832], [-4.792, 0.759, 16.831], [-6.353, 2.927, 17.649], [-9.474, 2.941, 17.65], [-0.107, 2.94, 17.674], [-3.227, 2.928, 17.664], [-7.911, 5.126, 18.316], [-11.046, 5.116, 18.32], [-1.666, 5.12, 18.328], [-4.797, 5.124, 18.305], [-6.362, 0.064, 19.028], [-9.478, 0.094, 19.025], [-0.1, 0.061, 19.047], [-3.226, 0.079, 19.016], [-7.901, 2.241, 19.796], [-11.051, 2.248, 19.815], [-1.658, 2.218, 19.803], [-4.798, 2.227, 19.794], [-6.37, 4.388, 20.513], [-9.478, 4.393, 20.532], [-0.083, 4.381, 20.531], [-3.226, 4.377, 20.538]]}}], "notes_on_the_results": {"notes": ["in cell 1 the two interfaces together are rich in the semiconductor's anions, as the search could choose among a face's endings and add atoms; a real contact with fewer to draw on could have another barrier", "at electron barriers under 0.18 eV the Fermi level is inside r²SCAN's own conduction band, whose electrons may hold the barrier up", "a negative interface energy may mean that the two crystals gain by reacting, or may come from where a free chemical potential was put in its range. The barrier is that of the arrangements found, and another search could give a different one", "the search could add or remove atoms at the chemical potentials given, as if from a reservoir, and the interface energy includes what that gained; had the two crystals been their only source, with pure elements left over, the same cells would give 1.06 J/m², or less if those elements reacted in turn", "the calculated gap is 0.2 to 0.4 eV narrower than the measured one"]}, "run_times": ["structure search with the learned potential PET-MAD, 2 runs (109 to 158 atoms): 545 to 1,029 s each on 16 vCPUs (AMD EPYC, Intel Xeon).", "r²SCAN relaxation in our DFT code (158 atoms): 396 s on 16 vCPUs (Intel Xeon).", "r²SCAN single point in our DFT code (158 atoms): 1,204 s on 16 vCPUs (Intel Xeon)."]}